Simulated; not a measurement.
{"formula": "Li2CeScSe4", "space_group": "P2/m", "property": "magnetic ordering temperature, exchange couplings and magnons", "method": {"name": "r²SCAN fit to collinear orders' energies, with a classical Monte Carlo", "program": "The DFT code and UppASD 6.0.2", "known_error": "Our tests had too few crystals with such spins to give its error."}, "notes": ["These values belong to the calculated collinear order, which may well not be the real one, and another order would have others.", "The couplings are from the energies of collinear orders, with the relaxed crystal held. 20 runs were made, in cells of up to 32 atoms. The k-meshes have 24 to 60 points.", "The Curie–Weiss temperature is much rougher than an ordering temperature, and can have the wrong sign where couplings compete.", "With the same couplings, quantum spins S would have mean-field and Curie–Weiss temperatures (S + 1)/S times as large as these classical ones.", "The remaining notes are on the crystal's structure and ground state.", "r²SCAN leaves the 4f electron of trivalent Ce at the Fermi level, which can make an insulator a metal. A partly filled 4f shell has several states in r²SCAN, and a calculation can end in one that is up to 0.1 eV per atom above the lowest.", "Beside the open 4f shell of trivalent Ce, Eu or Yb, the gap in r²SCAN usually opens at the 4f levels, and was 4 to 8 times too narrow in our tests on five oxides.", "r²SCAN can choose the wrong magnetic order, or give one to a crystal that really has none."], "caution": "Some of these results are doubtful; see the notes after them.", "values": {"curie_temperature_K": null}, "structure": {"cell": {"a": 6.874, "b": 4.051, "c": 7.05, "beta": 109.92}, "sites": [["Li", "1a", 0, 0, 0], ["Li", "1f", 0, 0.5, 0.5], ["Ce", "1e", 0.5, 0.5, 0], ["Sc", "1g", 0.5, 0, 0.5], ["Se", "2m", 0.2461, 0, 0.7271], ["Se", "2n", 0.2557, 0.5, 0.2696]], "relaxed_in": "r²SCAN", "starting_structure": "a calculated one from the Alexandria database"}, "ground_state": {"method": "r²SCAN", "program": "dft", "energy_above_hull_meV_per_atom": 29, "magnetic_order": "ferromagnetic", "kind_of_order_is_decided_in_this_method": false}, "notes_on_the_results": {"notes": ["The fit is too poor for any of the figures below to be given as a value. Such a misfit comes from couplings of more than two spins, from orbitals that are filled differently in different orders, or from longer couplings than could be fitted.", "They are fitted to E = −Σ J e·e over pairs of unit vectors, so a positive J favours parallel spins. There are 7 couplings, out to 8.1 Å, which take in those of longer bonds. Of the couplings, 4 are too small to tell from none, and taken as none. The fit misses the energies by 0.05 meV per spin, where those energies span 0.47 meV per spin. The spins are Ce 1.0 μB, by the orders' net moments. Spin–orbit coupling is left out, and the functional describes the f moments of Ce badly, so what follows may be far from the truth.", "The chief couplings in meV, each with the first atom's number of such neighbours: Ce–Ce +0.05 (2 at 4.05 Å), +0.12 (2 at 7.05 Å), −0.05 (4 at 8.13 Å).", "All of one atom's couplings add up to: Ce +0.14 meV.", "Cooled in UppASD, the model ends in a spiral or canted state, 0.09 meV per spin below this order. That gain is 56.2% of the cooled state's energy. In that state the Ce–Ce pairs at 4.05 Å that are parallel in this order have a mean cosine of −1.00, and the Ce–Ce pairs at 8.13 Å that are parallel in this order have a mean cosine of −1.00.", "In a classical Monte Carlo (UppASD) the cooled state orders at 0.56 K, against 1.3 K in mean field. That state isn't the collinear order that was calculated. In one direction its order has next to no stiffness, since its layers or chains are hardly coupled or since couplings cancel, and a lone layer or chain of such spins never quite orders. So the Monte Carlo's figure is only an estimate: the temperature at which the order spreads across the finite sample that was simulated, or across one of its layers. Whether and where the real crystal orders would depend on its anisotropy and on quantum fluctuations, which are left out. The Curie–Weiss temperature is +0.55 K for these classical spins.", "The remaining notes are on the crystal's structure and ground state.", "The magnetic order is undecided, since the lowest states are too close to rank with confidence."]}, "run_times": {"this_property": ["r²SCAN single point, 20 runs (spin-polarised): from 12 s (16 atoms, 60 k-points) to 3.9 min (32 atoms, 36 k-points) on 16 vCPUs, summing to 22 min.", "UppASD, classical Heisenberg Monte Carlo temperature scan with the model's ground state (1 spin and 4 couplings per cell, supercells of some thousands of spins): 49 s on 16 vCPUs (AMD EPYC).", "Together these used 6.0 vCPU-hours."]}}